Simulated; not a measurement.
{"property": "adsorption energy", "adsorbate": "OH", "adsorbate_name": "hydroxyl radical", "adsorbate_formula": "HO", "surface": "bare wurtzite ZnO(10-10)", "series": ["Adsorption of OHx on bare wurtzite ZnO(10-10), changing the number of H", "Adsorption of the radicals CH3, NH2, OH and F on bare wurtzite ZnO(10-10), changing the element", "Adsorption of OH on the bare nonpolar faces of hexagonal semiconductors, changing the compound", "Adsorption of OH on bare oxides, changing the oxide", "Adsorption of OH on wurtzite ZnO(10-10), changing how the surface is ended"], "definition": "The energy of the slab with one adsorbate, less those of the relaxed clean slab and the free adsorbate, so that a negative one means binding. It has no zero-point, thermal or spin–orbit term.", "method": "Plane-wave PAW DFT, with a dipole correction and Gaussian smearing of 0.01 eV, extrapolated to none. r²SCAN+rVV10 relaxed the slabs at a cutoff of 570 eV with the Γ point. rev-vdW-DF2, RPBE-D3 and HSE06-D3 are self-consistent single points on those structures, at 510 eV. D3 is the dftd3 library's, with zero damping for RPBE and Becke–Johnson damping for HSE06. The free adsorbate is in a box, at Γ. The DFT code's cutoffs are the middle of a smooth edge, and its single points have its search for lower electronic states. Its runs with the adsorbate are spin-polarised, with the total moment held. This state may have a partly filled band, so it and the clean slab also had single points with a Γ-centred 3×3 mesh, with a free moment, which ended at 0.3 μB. Those raise its energy in r²SCAN+rVV10 by 0.12 eV (6% of the first value), and give the values here. The structures were relaxed on the first mesh, from which the levels, moments and other properties come too. The lowest few structures were ranked again on the denser mesh, which gives the other relaxed structures' energies.", "slab": "The slab was cut from the bulk crystal, with 4 bilayers, of which the lowest 2 are held. Its back is bare and relaxed. Its cell has 64 Zn and 64 O, and one adsorbate on one side, which is 0.75 per nm².", "search": "The learned potential PET-MAD with D3 proposed poses from 80 starts and 24 further moves. DFT took a few steps in 10 trials, and went on to relax 5. The search was for the whole molecule, and didn't look for its reactions, whose products may lie much lower. Starts were put in contact, so a barrier may lie between the gas and a structure here.", "known_errors": "Against 25 measured energies of small molecules on bare MgO, TiO₂ and ZnO, r²SCAN+rVV10 passed our check. It missed them by 0.12 eV on average (20% of their mean), always binding too strongly, and changes between like cases by 0.08 eV (23%). The other methods' errors in the energies were 9% in rev-vdW-DF2, 17% in RPBE-D3, 24% in HSE06-D3 and 19% in ωB97M-V. None of those adsorbates was a radical or a reactive fragment, so this case counts as unchecked. In 76 adsorptions of molecules on silicon and, less often, its oxide and nitride, mostly weak ones, the mean differences from our values corrected to CCSD(T) were 8% (0.05 eV) for r²SCAN+rVV10, 10% for rev-vdW-DF2, 12% for ωB97M-V, 15% for RPBE-D3 and 17% for HSE06-D3. In 70 random cases, two searches that were at least as thorough as this one differed by over 0.05 eV in five (by up to 1.2 eV, or about 50%), and in a sixth only one of them found a minimum with the molecule whole. So a lower structure is missed in a few per cent or more. In 25 cases, 1.3 to 2 times the area moved the energy by 0.02 eV on average (1%), and 0.19 at most. In 27 cases on nine crystalline faces, a slab half as thick again moved it by 0.01 eV on average (1%) and 0.08 at most, but on rutile TiO₂(110) the thickness moved it by up to 0.3 eV (12%).", "doubts": ["Some of these results are doubtful; see the notes after them."], "adsorption_energy_eV": {"r²SCAN+rVV10": -1.9, "rev-vdW-DF2": -2.1, "RPBE-D3": -1.96, "HSE06-D3": null}, "why_null": {"HSE06-D3": "It was run only on the first mesh, which is too coarse for this state."}, "agreement": "The 3 functionals agree on the sign. They span 0.20 eV, or 11% of r²SCAN+rVV10's value.", "energy_from_the_free_adsorbate_on_the_first_mesh_which_is_too_coarse_eV": {"r²SCAN+rVV10": -2.03, "rev-vdW-DF2": -2.2, "RPBE-D3": -2.07, "HSE06-D3": -1.07}, "in_r²SCAN+rVV10": {"geometry": {"about": "A bond here is a distance within 0.4 Å of the sum of two covalent radii, or 0.3 Å with H.", "binding": "Its O is bonded to 2 Zn of the surface.", "bonds_to_the_surface": {"adsorbate O to surface Zn (which had bonds to 3 O)": {"ang": [1.99, 1.99], "bond_index_ICOBI": [0.28, 0.28]}}, "height_of_its_lowest_O_over_the_outermost_O_ang": 1.43, "its_most_changed_bonds_free_and_adsorbed_ang": {"O–H": [[0.973, 0.961]]}, "largest_move_in_the_slab_but_for_H_ang": {"Zn": 0.46}, "shortest_distance_to_its_periodic_images_ang": 9.84}, "parts_of_the_energy_on_the_first_mesh_eV": {"straining_the_slab": 1.18, "straining_the_adsorbate": 0.01, "joining_the_two_in_those_shapes": -3.22}, "rVV10's_term_within_the_whole_eV": -0.09, "bader_charges_e": {"net_on_the_adsorbate's_atoms": -0.65, "at_its_closest_bonds_before_and_after": {"adsorbate O": [-0.56, -1.21], "surface Zn (which had bonds to 3 O)": [1.25, 1.31]}}, "dipole_of_the_free_adsorbate_debye": 1.64, "shift_of_the_vacuum_level_on_adsorption_eV": 0.02, "moments_muB": {"free_adsorbate": 1.0, "clean_slab": 0.0, "slab_with_the_adsorbate": 1.0, "of_which_on_the_adsorbate_by_hirshfeld": 0.0, "largest_on_an_atom_of_the_slab": {"O": 0.08}}, "vibrations": {"about": "Harmonic and unscaled. The slab is fixed but for atoms bonded to the adsorbate (unless 6.5 or more times as heavy as their partner), so some modes are partly the slab's. The zero-point change is with all of it fixed. The adsorbed list has only modes with over 12% of their kinetic energy on the adsorbate. Modes against the surface are rough, and those under 100 cm⁻¹ aren't listed.", "free_per_cm": [3716], "adsorbed_per_cm": [3831, 811, 507, 416, 349, 138, 131], "change_of_zero_point_energy_on_adsorption_eV": 0.14}, "other_relaxed_structures": [{"binding": "Its O is bonded to 2 Zn of the surface.", "closest_bonds": ["adsorbate O to surface Zn (which had bonds to 3 O), 2.00 Å", "adsorbate O to surface Zn (which had bonds to 3 O), 2.00 Å"], "energy_from_the_same_zero_eV": -1.87}, {"binding": "Its O is bonded to 1 Zn of the surface. It donates 1 hydrogen bond.", "closest_bonds": ["adsorbate O to surface Zn (which had bonds to 3 O), 1.85 Å"], "energy_from_the_same_zero_eV": -1.52}], "structure": {"about": "In Å, from the slab's nearest atom, with z along the outward normal.", "cell_ang": [[12.903, 0.0, 0.0], [0.0, 10.392, 0.0], [0.0, 0.0, 26.0]], "adsorbate": ["O 1.42 -0.37 1.34", "H 1.42 0.21 2.11"], "nearest_atoms_of_the_slab": ["Zn 0.00 0.00 0.00", "Zn 2.84 0.00 0.00", "O 1.42 -0.73 -1.21", "O -0.18 1.90 -0.10", "O 3.03 1.90 -0.10", "Zn 1.42 -2.62 -0.89", "Zn 1.42 2.46 -0.93", "O 3.02 -3.31 -0.08", "O -0.17 -3.31 -0.08", "O -1.70 -0.65 -0.89", "O 4.54 -0.65 -0.89"]}}, "orbital_levels_from_the_vacuum_eV": {"about": "A thin slab's edges differ from a thick crystal's, and may be those of either face. An empty level within 1.2 eV of the vacuum is left out.", "r²SCAN+rVV10": {"clean_slab_over_the_whole_zone": {"highest_filled": -5.9, "lowest_empty": -4.64}, "free_adsorbate": {"highest_filled": -7.69, "lowest_empty": -5.34}, "with_the_adsorbate_on_the_mesh": {"highest_filled": -5.94, "lowest_empty": -5.86, "shares_of_those_on_the_adsorbate": [0.0, 0.0]}}, "HSE06": {"clean_slab_over_the_whole_zone": {"highest_filled": -6.7, "lowest_empty": -4.16}, "free_adsorbate": {"highest_filled": -8.82, "lowest_empty": -4.72}, "with_the_adsorbate_on_the_mesh": {"highest_filled": -6.55, "lowest_empty": -6.29, "shares_of_those_on_the_adsorbate": [0.0, 0.0]}}}, "notes_on_the_results": {"doubts": ["In HSE06, the DFT code gave the warning gap_may_close for the slab with the adsorbate.", "Its unpaired spin is spread over the slab in r²SCAN+rVV10. A self-trapped state, which could be lower, above all in a hybrid, wasn't searched for.", "With the adsorbate the slab has little or no gap in r²SCAN+rVV10, so the energy may depend more than usual on the cell, the mesh and the functional."]}, "runs_below": "They are those on the slab with its adsorbate, and any that ran out of memory. The references' had like inputs, and are left out with their warnings. The first steps were stopped after six on purpose, which the DFT code can call a failure.", "run_times": ["search for poses with the learned potential PET-MAD-S 1.6.0 and D3 (130 atoms): 473 s on 16 vCPUs (Intel Xeon).", "r²SCAN+rVV10 first steps from several poses in the DFT code, 3 runs (130 atoms): 255 to 553 s each on 8 vCPUs (AMD EPYC).", "r²SCAN+rVV10 relaxation, 2 runs (130 atoms): 110 to 125 s each on 8 vCPUs (AMD EPYC).", "r²SCAN+rVV10 forces at displaced structures, for vibrations, in the DFT code (130 atoms): 1,070 s on 8 vCPUs (AMD EPYC).", "r²SCAN+rVV10 single point, 3 runs (130 atoms): 154 to 312 s each on 8 vCPUs (AMD EPYC).", "rev-vdW-DF2 and RPBE single points (130 atoms): 153 s on 8 vCPUs (AMD EPYC).", "HSE06 single point (130 atoms): 26 s on one H200.", "r²SCAN+rVV10 single point, 3 runs (130 atoms): 284 to 370 s each on 32 vCPUs (AMD EPYC).", "rev-vdW-DF2 single point (130 atoms): 132 s on 32 vCPUs (AMD EPYC).", "RPBE single point (130 atoms): 194 s on 32 vCPUs (Intel Xeon)."]}